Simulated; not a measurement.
{"material": "amorphous Sr₀.₈Al₀.₂O₀.₆₇N₀.₂₉ on 4H-SiC", "family": "amorphous insulators on GaN and silicon carbide", "design": {"channel": "4H-SiC", "host": "Sr", "guest": "Al", "share": 0.2, "nitrogen": 0.3}, "what": "one periodic stack of amorphous Sr₀.₈Al₀.₂O₀.₆₇N₀.₂₉ and 4H-SiC(0001), with two interfaces", "formula": "Al10Sr42C120H24N18O42Si120", "method": "Quenched from the melt with the learned potential PET-MAD, and partly relaxed in r²SCAN with the channel's inner planes held. The barriers use this stack's line-up, HSE06 edges for the channel, and dielectric-dependent PBE0 edges for the vibrating glass. The channel is two mirrored halves, whose backs are capped with hydrogen and face each other across a gap.", "check_against_measurements": {"summary": "Barriers for holes were compared with 18 photoemission values from three groups, mostly of simple oxides on GaN. A change of insulator within one group's values was 0.63 eV off, against 1.03 eV for predicting no change, but among the metal oxides alone it was hardly better than predicting no change. Barriers for electrons failed the same check (1.6 eV off, no better than no change), and oxynitrides, the interface's own dipole and the other properties are unchecked.", "properties": {"barrier for holes": {"bar": "missed, with an error in a change of 0.63 eV, where 0.5 was allowed and predicting no change gives 1.03", "least_change_taken_as_resolved": "0.65 eV"}}, "failed": {"barrier for electrons": "an error in a change of 1.63 eV, against a bar of 0.50 and 1.60 for predicting no change"}}, "known_limit": "Against 12 measured cases on GaN and SiC, ten of this method's conduction edges were within about 0.8 eV, as often high as low. MgO's was about 3 eV too low, and that of an oxide of Al and Ti 1.5 eV too high. So a change in the barrier for electrons between insulators was no better than predicting none.", "caveats": ["By our own rule, a cell is partly crystallised if its cations' strongest Bragg peak is over half a perfect crystal's. Glassy ones have 0.15 to 0.4 of it, and some lie between.", "The hybrid's gaps of these glasses can miss those of real films by about 2 eV either way. Silica's is 9.9 eV against a measured 8.9 (Afanas'ev and Stesmans, 2000), and MgO's barriers on GaN are 2.3 eV for holes and 0.1 for electrons, against a measured 1.2 and 2.8 (Supardan and colleagues, 2019)."], "quench_ps": 13.8, "partly_crystallised": false, "strongest_bragg_peak_of_the_cations": 0.255, "barriers_ev": {"electrons": null, "holes": null}, "r2scan_gap_at_one_k_point_ev": 0.15, "largest_force_left_ev_angstrom": 0.142, "structure_from_learned_potential": {"lattice_angstrom": [[9.228, 5.328, 0.0], [-9.228, 5.328, 0.0], [0.0, 0.0, 52.571]], "sites_fractional": [["Si", 0.9948, 0.504, 0.5226], ["Si", 0.1686, 0.8351, 0.5183], ["Si", 0.0034, 0.9995, 0.5248], ["Si", 0.165, 0.3337, 0.5221], ["Si", 0.327, 0.6632, 0.5224], ["Si", 0.3351, 0.1714, 0.5217], ["Si", 0.5034, 0.507, 0.5223], ["Si", 0.6699, 0.8383, 0.5144], ["Si", 0.5023, 0.0012, 0.5254], ["Si", 0.6643, 0.3394, 0.522], ["Si", 0.8357, 0.6694, 0.5173], ["Si", 0.8344, 0.1704, 0.5213], ["C", 0.1646, 0.6656, 0.5092], ["C", 0.3374, 0.0037, 0.5098], ["C", 0.1653, 0.1672, 0.5101], ["C", 0.3328, 0.5004, 0.5102], ["C", 0.4973, 0.8318, 0.5101], ["C", 0.4999, 0.339, 0.5093], ["C", 0.668, 0.6694, 0.5082], ["C", 0.8387, 0.0051, 0.5094], ["C", 0.6664, 0.1695, 0.5107], ["C", 0.8318, 0.5006, 0.5083], ["C", 0.002, 0.8376, 0.5091], ["C", 0.0004, 0.3381, 0.51], ["Si", 0.1662, 0.6659, 0.4733], ["Si", 0.3345, 0.0009, 0.4737], ["Si", 0.1662, 0.1667, 0.4741], ["Si", 0.3328, 0.4992, 0.4739], ["Si", 0.4988, 0.8332, 0.4733], ["Si", 0.4995, 0.3342, 0.4737], ["Si", 0.6665, 0.6661, 0.4722], ["Si", 0.8353, 0.0017, 0.473], ["Si", 0.666, 0.1671, 0.4742], ["Si", 0.8331, 0.4995, 0.4729], ["Si", 0.0008, 0.8347, 0.4729], ["Si", 0.0001, 0.3345, 0.4738], ["C", 0.1667, 0.5, 0.4615], ["C", 0.3333, 0.8333, 0.4615], ["C", 0.1667, 1.0, 0.4615], ["C", 0.3333, 0.3333, 0.4615], ["C", 0.5, 0.6667, 0.4615], ["C", 0.5, 0.1667, 0.4615], ["C", 0.6667, 0.5, 0.4615], ["C", 0.8333, 0.8333, 0.4615], ["C", 0.6667, 1.0, 0.4615], ["C", 0.8333, 0.3333, 0.4615], ["C", 0.0, 0.6667, 0.4615], ["C", 0.0, 0.1667, 0.4615], ["Si", 0.1667, 0.5, 0.4255], ["Si", 0.3333, 0.8333, 0.4255], ["Si", 0.1667, 1.0, 0.4255], ["Si", 0.3333, 0.3333, 0.4255], ["Si", 0.5, 0.6667, 0.4255], ["Si", 0.5, 0.1667, 0.4255], ["Si", 0.6667, 0.5, 0.4255], ["Si", 0.8333, 0.8333, 0.4255], ["Si", 0.6667, 1.0, 0.4255], ["Si", 0.8333, 0.3333, 0.4255], ["Si", 0.0, 0.6667, 0.4255], ["Si", 0.0, 0.1667, 0.4255], ["C", 0.1667, 0.6667, 0.4135], ["C", 0.3333, 0.0, 0.4135], ["C", 0.1667, 0.1667, 0.4135], ["C", 0.3333, 0.5, 0.4135], ["C", 0.5, 0.8333, 0.4135], ["C", 0.5, 0.3333, 0.4135], ["C", 0.6667, 0.6667, 0.4135], ["C", 0.8333, 0.0, 0.4135], ["C", 0.6667, 0.1667, 0.4135], ["C", 0.8333, 0.5, 0.4135], ["C", 0.0, 0.8333, 0.4135], ["C", 0.0, 0.3333, 0.4135], ["Si", 0.1667, 0.6667, 0.3776], ["Si", 0.3333, 0.0, 0.3776], ["Si", 0.1667, 0.1667, 0.3776], ["Si", 0.3333, 0.5, 0.3776], ["Si", 0.5, 0.8333, 0.3776], ["Si", 0.5, 0.3333, 0.3776], ["Si", 0.6667, 0.6667, 0.3776], ["Si", 0.8333, 0.0, 0.3776], ["Si", 0.6667, 0.1667, 0.3776], ["Si", 0.8333, 0.5, 0.3776], ["Si", 0.0, 0.8333, 0.3776], ["Si", 0.0, 0.3333, 0.3776], ["C", 1.0, 0.5, 0.3657], ["C", 0.1667, 0.8333, 0.3657], ["C", 0.0, 0.0, 0.3657], ["C", 0.1667, 0.3333, 0.3657], ["C", 0.3333, 0.6667, 0.3657], ["C", 0.3333, 0.1667, 0.3657], ["C", 0.5, 0.5, 0.3657], ["C", 0.6667, 0.8333, 0.3657], ["C", 0.5, 1.0, 0.3657], ["C", 0.6667, 0.3333, 0.3657], ["C", 0.8333, 0.6667, 0.3657], ["C", 0.8333, 0.1667, 0.3657], ["Si", 1.0, 0.5, 0.3297], ["Si", 0.1667, 0.8333, 0.3297], ["Si", 0.0, 0.0, 0.3297], ["Si", 0.1667, 0.3333, 0.3297], ["Si", 0.3333, 0.6667, 0.3297], ["Si", 0.3333, 0.1667, 0.3297], ["Si", 0.5, 0.5, 0.3297], ["Si", 0.6667, 0.8333, 0.3297], ["Si", 0.5, 1.0, 0.3297], ["Si", 0.6667, 0.3333, 0.3297], ["Si", 0.8333, 0.6667, 0.3297], ["Si", 0.8333, 0.1667, 0.3297], ["C", 0.1667, 0.6667, 0.3177], ["C", 0.3333, 0.0, 0.3177], ["C", 0.1667, 0.1667, 0.3177], ["C", 0.3333, 0.5, 0.3177], ["C", 0.5, 0.8333, 0.3177], ["C", 0.5, 0.3333, 0.3177], ["C", 0.6667, 0.6667, 0.3177], ["C", 0.8333, 0.0, 0.3177], ["C", 0.6667, 0.1667, 0.3177], ["C", 0.8333, 0.5, 0.3177], ["C", 0.0, 0.8333, 0.3177], ["C", 0.0, 0.3333, 0.3177], ["H", 0.1667, 0.6667, 0.2974], ["H", 0.3333, 0.0, 0.2974], ["H", 0.1667, 0.1667, 0.2974], ["H", 0.3333, 0.5, 0.2974], ["H", 0.5, 0.8333, 0.2974], ["H", 0.5, 0.3333, 0.2974], ["H", 0.6667, 0.6667, 0.2974], ["H", 0.8333, 0.0, 0.2974], ["H", 0.6667, 0.1667, 0.2974], ["H", 0.8333, 0.5, 0.2974], ["H", 0.0, 0.8333, 0.2974], ["H", 0.0, 0.3333, 0.2974], ["Si", 0.0006, 0.5054, 0.9997], ["Si", 0.188, 0.8366, 0.0023], ["Si", 0.0349, 0.0096, 0.0001], ["Si", 0.1667, 0.3435, 0.9985], ["Si", 0.3331, 0.6881, 0.0033], ["Si", 0.3087, 0.1526, 0.9999], ["Si", 0.5002, 0.4967, 0.9946], ["Si", 0.6647, 0.8327, 0.9984], ["Si", 0.4794, 0.979, 0.0032], ["Si", 0.6573, 0.3234, 0.9973], ["Si", 0.8389, 0.6758, 0.9984], ["Si", 0.8392, 0.1646, 0.9946], ["C", 0.1617, 0.6637, 0.015], ["C", 0.3332, 0.0063, 0.0148], ["C", 0.1687, 0.182, 0.0143], ["C", 0.3367, 0.5116, 0.0092], ["C", 0.5074, 0.8342, 0.0149], ["C", 0.4909, 0.3262, 0.0092], ["C", 0.667, 0.6662, 0.01], ["C", 0.8439, 0.9986, 0.0085], ["C", 0.6613, 0.156, 0.0089], ["C", 0.8272, 0.4982, 0.0098], ["C", 0.0105, 0.8325, 0.0117], ["C", 0.9962, 0.3349, 0.0105], ["Si", 0.1651, 0.6654, 0.0495], ["Si", 0.3335, 0.0019, 0.0495], ["Si", 0.1669, 0.1699, 0.0489], ["Si", 0.3344, 0.5022, 0.0468], ["Si", 0.502, 0.8333, 0.0495], ["Si", 0.498, 0.3322, 0.0465], ["Si", 0.6663, 0.666, 0.0466], ["Si", 0.8362, 0.0002, 0.0463], ["Si", 0.666, 0.1648, 0.0468], ["Si", 0.8315, 0.4995, 0.0468], ["Si", 0.0013, 0.8327, 0.0479], ["Si", 0.9989, 0.3328, 0.0469], ["C", 0.1667, 0.5, 0.0598], ["C", 0.3333, 0.8333, 0.0598], ["C", 0.1667, 1.0, 0.0598], ["C", 0.3333, 0.3333, 0.0598], ["C", 0.5, 0.6667, 0.0598], ["C", 0.5, 0.1667, 0.0598], ["C", 0.6667, 0.5, 0.0598], ["C", 0.8333, 0.8333, 0.0598], ["C", 0.6667, 1.0, 0.0598], ["C", 0.8333, 0.3333, 0.0598], ["C", 0.0, 0.6667, 0.0598], ["C", 0.0, 0.1667, 0.0598], ["Si", 0.1667, 0.5, 0.0958], ["Si", 0.3333, 0.8333, 0.0958], ["Si", 0.1667, 1.0, 0.0958], ["Si", 0.3333, 0.3333, 0.0958], ["Si", 0.5, 0.6667, 0.0958], ["Si", 0.5, 0.1667, 0.0958], ["Si", 0.6667, 0.5, 0.0958], ["Si", 0.8333, 0.8333, 0.0958], ["Si", 0.6667, 1.0, 0.0958], ["Si", 0.8333, 0.3333, 0.0958], ["Si", 0.0, 0.6667, 0.0958], ["Si", 0.0, 0.1667, 0.0958], ["C", 0.1667, 0.6667, 0.1078], ["C", 0.3333, 0.0, 0.1078], ["C", 0.1667, 0.1667, 0.1078], ["C", 0.3333, 0.5, 0.1078], ["C", 0.5, 0.8333, 0.1078], ["C", 0.5, 0.3333, 0.1078], ["C", 0.6667, 0.6667, 0.1078], ["C", 0.8333, 0.0, 0.1078], ["C", 0.6667, 0.1667, 0.1078], ["C", 0.8333, 0.5, 0.1078], ["C", 0.0, 0.8333, 0.1078], ["C", 0.0, 0.3333, 0.1078], ["Si", 0.1667, 0.6667, 0.1437], ["Si", 0.3333, 0.0, 0.1437], ["Si", 0.1667, 0.1667, 0.1437], ["Si", 0.3333, 0.5, 0.1437], ["Si", 0.5, 0.8333, 0.1437], ["Si", 0.5, 0.3333, 0.1437], ["Si", 0.6667, 0.6667, 0.1437], ["Si", 0.8333, 0.0, 0.1437], ["Si", 0.6667, 0.1667, 0.1437], ["Si", 0.8333, 0.5, 0.1437], ["Si", 0.0, 0.8333, 0.1437], ["Si", 0.0, 0.3333, 0.1437], ["C", 1.0, 0.5, 0.1556], ["C", 0.1667, 0.8333, 0.1556], ["C", 0.0, 0.0, 0.1556], ["C", 0.1667, 0.3333, 0.1556], ["C", 0.3333, 0.6667, 0.1556], ["C", 0.3333, 0.1667, 0.1556], ["C", 0.5, 0.5, 0.1556], ["C", 0.6667, 0.8333, 0.1556], ["C", 0.5, 1.0, 0.1556], ["C", 0.6667, 0.3333, 0.1556], ["C", 0.8333, 0.6667, 0.1556], ["C", 0.8333, 0.1667, 0.1556], ["Si", 1.0, 0.5, 0.1916], ["Si", 0.1667, 0.8333, 0.1916], ["Si", 0.0, 0.0, 0.1916], ["Si", 0.1667, 0.3333, 0.1916], ["Si", 0.3333, 0.6667, 0.1916], ["Si", 0.3333, 0.1667, 0.1916], ["Si", 0.5, 0.5, 0.1916], ["Si", 0.6667, 0.8333, 0.1916], ["Si", 0.5, 1.0, 0.1916], ["Si", 0.6667, 0.3333, 0.1916], ["Si", 0.8333, 0.6667, 0.1916], ["Si", 0.8333, 0.1667, 0.1916], ["C", 0.1667, 0.6667, 0.2036], ["C", 0.3333, 0.0, 0.2036], ["C", 0.1667, 0.1667, 0.2036], ["C", 0.3333, 0.5, 0.2036], ["C", 0.5, 0.8333, 0.2036], ["C", 0.5, 0.3333, 0.2036], ["C", 0.6667, 0.6667, 0.2036], ["C", 0.8333, 0.0, 0.2036], ["C", 0.6667, 0.1667, 0.2036], ["C", 0.8333, 0.5, 0.2036], ["C", 0.0, 0.8333, 0.2036], ["C", 0.0, 0.3333, 0.2036], ["H", 0.1667, 0.6667, 0.2239], ["H", 0.3333, 0.0, 0.2239], ["H", 0.1667, 0.1667, 0.2239], ["H", 0.3333, 0.5, 0.2239], ["H", 0.5, 0.8333, 0.2239], ["H", 0.5, 0.3333, 0.2239], ["H", 0.6667, 0.6667, 0.2239], ["H", 0.8333, 0.0, 0.2239], ["H", 0.6667, 0.1667, 0.2239], ["H", 0.8333, 0.5, 0.2239], ["H", 0.0, 0.8333, 0.2239], ["H", 0.0, 0.3333, 0.2239], ["Sr", 0.849, 0.183, 0.738], ["Sr", 0.4217, 0.9325, 0.8266], ["O", 0.6681, 0.3627, 0.5523], ["O", 0.2676, 0.1242, 0.6172], ["Sr", 0.0839, 0.5093, 0.769], ["O", 0.526, 0.5395, 0.5528], ["O", 0.1943, 0.8701, 0.8052], ["O", 0.1627, 0.4013, 0.6772], ["Sr", 0.0113, 0.3824, 0.938], ["Sr", 0.3518, 0.9435, 0.6353], ["Sr", 0.2797, 0.4293, 0.719], ["O", 0.9394, 0.4595, 0.8102], ["Sr", 0.945, 0.6927, 0.801], ["Al", 0.3191, 0.1901, 0.7474], ["Sr", 0.499, 0.308, 0.6359], ["N", 0.8392, 0.1594, 0.9624], ["N", 0.4168, 0.4989, 0.6248], ["O", 0.9422, 0.9948, 0.9063], ["Sr", 0.1462, 0.2634, 0.6376], ["O", 0.8133, 0.9449, 0.7316], ["O", 0.501, 0.2061, 0.679], ["O", 0.6321, 0.8358, 0.9678], ["N", 0.3976, 0.1612, 0.7774], ["N", 0.3493, 0.1341, 0.8335], ["Sr", 0.1891, 0.0556, 0.6831], ["Sr", 0.4481, 0.9786, 0.7005], ["O", 0.2599, 0.4888, 0.9155], ["O", 0.9776, 0.0133, 0.6543], ["Sr", 0.0635, 0.3291, 0.8329], ["N", 0.3336, 0.8327, 0.9784], ["Sr", 0.2893, 0.2717, 0.9393], ["O", 0.5589, 0.0342, 0.7461], ["Sr", 0.095, 0.0333, 0.8706], ["Sr", 0.7902, 0.5907, 0.5744], ["Sr", 0.5947, 0.8177, 0.755], ["O", 0.9922, 0.1877, 0.6], ["N", 0.0012, 0.9978, 0.557], ["N", 0.4974, 0.4869, 0.9625], ["O", 0.0308, 0.546, 0.9697], ["Sr", 0.429, 0.5744, 0.8143], ["O", 0.1999, 0.8505, 0.6745], ["Sr", 0.087, 0.678, 0.7107], ["Al", 0.1079, 0.2283, 0.7807], ["Al", 0.4973, 0.2392, 0.8105], ["N", 0.3572, 0.7132, 0.7173], ["N", 0.4694, 0.7267, 0.7083], ["O", 0.4554, 0.3581, 0.7335], ["Sr", 0.7343, 0.9887, 0.6283], ["O", 0.0451, 0.7089, 0.7567], ["O", 0.8491, 0.1664, 0.5523], ["Sr", 0.1414, 0.5489, 0.5848], ["Sr", 0.7148, 0.5079, 0.9407], ["O", 0.4354, 0.7791, 0.7927], ["N", 0.7215, 0.5187, 0.6196], ["Sr", 0.4012, 0.6347, 0.9493], ["O", 0.163, 0.2193, 0.7489], ["O", 0.22, 0.4055, 0.7923], ["Sr", 0.7776, 0.9347, 0.6876], ["Sr", 0.091, 0.7617, 0.9466], ["Sr", 0.3725, 0.6393, 0.6595], ["Al", 0.6173, 0.6162, 0.6194], ["Sr", 0.6856, 0.2014, 0.5794], ["O", 0.0302, 0.3544, 0.8801], ["O", 0.257, 0.2594, 0.89], ["O", 0.3416, 0.1749, 0.5522], ["O", 0.3055, 0.4744, 0.8555], ["N", 0.7156, 0.7912, 0.6042], ["Sr", 0.831, 0.0999, 0.8855], ["Sr", 0.359, 0.3485, 0.5807], ["O", 0.1519, 0.3247, 0.5539], ["N", 0.6265, 0.1644, 0.8046], ["O", 0.9294, 0.2263, 0.784], ["N", 0.5031, 0.9879, 0.5569], ["O", 0.6486, 0.3055, 0.9663], ["Sr", 0.9998, 0.9444, 0.6075], ["Sr", 0.2732, 0.9557, 0.5734], ["O", 0.9818, 0.5164, 0.5531], ["N", 0.1708, 0.0457, 0.9737], ["O", 0.7496, 0.7464, 0.782], ["Al", 0.2182, 0.4043, 0.886], ["N", 0.7459, 0.3417, 0.7612], ["Sr", 0.6204, 0.4863, 0.7704], ["O", 0.3151, 0.6556, 0.5531], ["Al", 0.9971, 0.3796, 0.6914], ["O", 0.862, 0.7112, 0.9673], ["N", 0.5528, 0.9011, 0.6642], ["O", 0.5576, 0.4265, 0.8144], ["Al", 0.2264, 0.0512, 0.8059], ["O", 0.8561, 0.1934, 0.6915], ["Sr", 0.5984, 0.0757, 0.9512], ["Sr", 0.3007, 0.878, 0.7644], ["Sr", 0.454, 0.3506, 0.8608], ["Sr", 0.6672, 0.3734, 0.712], ["Al", 0.5776, 0.1652, 0.7691], ["Sr", 0.5572, 0.7866, 0.57], ["N", 0.9097, 0.4837, 0.6809], ["O", 0.9447, 0.5721, 0.9177], ["O", 0.0551, 0.4304, 0.7244], ["Al", 0.8086, 0.3047, 0.7933], ["Sr", 0.8193, 0.9782, 0.8085], ["Sr", 0.9574, 0.6526, 0.6454], ["Sr", 0.9421, 0.5187, 0.8776], ["Al", 0.9964, 0.1604, 0.5671], ["O", 0.2471, 0.0282, 0.7284], ["Sr", 0.9879, 0.9144, 0.7527], ["Sr", 0.7212, 0.2363, 0.6595], ["N", 0.0694, 0.059, 0.7954], ["Sr", 0.8802, 0.9558, 0.9492], ["O", 0.1709, 0.3498, 0.9676], ["O", 0.5959, 0.124, 0.621], ["O", 0.9215, 0.0775, 0.8476], ["O", 0.1433, 0.7563, 0.6081]]}, "structure_after_r2scan": {"lattice_angstrom": [[9.228, 5.328, 0.0], [-9.228, 5.328, 0.0], [0.0, 0.0, 52.571]], "sites_fractional": [["Si", 0.9966, 0.503, 0.5223], ["Si", 0.1714, 0.8339, 0.5219], ["Si", 0.9987, 0.9939, 0.5249], ["Si", 0.1628, 0.3285, 0.5227], ["Si", 0.3264, 0.6595, 0.5226], ["Si", 0.3336, 0.1652, 0.5221], ["Si", 0.5009, 0.5008, 0.5223], ["Si", 0.6681, 0.8377, 0.5126], ["Si", 0.5028, 0.9995, 0.525], ["Si", 0.6621, 0.333, 0.522], ["Si", 0.8349, 0.6668, 0.5135], ["Si", 0.8335, 0.1688, 0.5216], ["C", 0.1657, 0.6638, 0.5094], ["C", 0.339, 0.0023, 0.5096], ["C", 0.1633, 0.1626, 0.5105], ["C", 0.3313, 0.496, 0.5106], ["C", 0.4957, 0.8292, 0.5099], ["C", 0.4986, 0.3349, 0.5095], ["C", 0.6664, 0.6677, 0.5087], ["C", 0.8376, 0.0033, 0.5093], ["C", 0.6669, 0.1672, 0.5104], ["C", 0.83, 0.4967, 0.5084], ["C", 0.0022, 0.833, 0.5101], ["C", 0.0002, 0.3358, 0.5102], ["Si", 0.1669, 0.6663, 0.4739], ["Si", 0.3347, 0.0002, 0.4742], ["Si", 0.166, 0.1657, 0.4744], ["Si", 0.3318, 0.4978, 0.4742], ["Si", 0.498, 0.833, 0.4732], ["Si", 0.4986, 0.3326, 0.4738], ["Si", 0.6661, 0.666, 0.4719], ["Si", 0.8353, 0.002, 0.4729], ["Si", 0.6657, 0.1667, 0.4743], ["Si", 0.8331, 0.4986, 0.4727], ["Si", 0.0016, 0.8336, 0.4733], ["Si", 0.0005, 0.3346, 0.474], ["C", 0.1667, 0.5, 0.4615], ["C", 0.3333, 0.8333, 0.4615], ["C", 0.1667, 1.0, 0.4615], ["C", 0.3333, 0.3333, 0.4615], ["C", 0.5, 0.6667, 0.4615], ["C", 0.5, 0.1667, 0.4615], ["C", 0.6667, 0.5, 0.4615], ["C", 0.8333, 0.8333, 0.4615], ["C", 0.6667, 1.0, 0.4615], ["C", 0.8333, 0.3333, 0.4615], ["C", 0.0, 0.6667, 0.4615], ["C", 0.0, 0.1667, 0.4615], ["Si", 0.1667, 0.5, 0.4255], ["Si", 0.3333, 0.8333, 0.4255], ["Si", 0.1667, 1.0, 0.4255], ["Si", 0.3333, 0.3333, 0.4255], ["Si", 0.5, 0.6667, 0.4255], ["Si", 0.5, 0.1667, 0.4255], ["Si", 0.6667, 0.5, 0.4255], ["Si", 0.8333, 0.8333, 0.4255], ["Si", 0.6667, 1.0, 0.4255], ["Si", 0.8333, 0.3333, 0.4255], ["Si", 0.0, 0.6667, 0.4255], ["Si", 0.0, 0.1667, 0.4255], ["C", 0.1667, 0.6667, 0.4135], ["C", 0.3333, 0.0, 0.4135], ["C", 0.1667, 0.1667, 0.4135], ["C", 0.3333, 0.5, 0.4135], ["C", 0.5, 0.8333, 0.4135], ["C", 0.5, 0.3333, 0.4135], ["C", 0.6667, 0.6667, 0.4135], ["C", 0.8333, 0.0, 0.4135], ["C", 0.6667, 0.1667, 0.4135], ["C", 0.8333, 0.5, 0.4135], ["C", 0.0, 0.8333, 0.4135], ["C", 0.0, 0.3333, 0.4135], ["Si", 0.1667, 0.6667, 0.3776], ["Si", 0.3333, 0.0, 0.3776], ["Si", 0.1667, 0.1667, 0.3776], ["Si", 0.3333, 0.5, 0.3776], ["Si", 0.5, 0.8333, 0.3776], ["Si", 0.5, 0.3333, 0.3776], ["Si", 0.6667, 0.6667, 0.3776], ["Si", 0.8333, 0.0, 0.3776], ["Si", 0.6667, 0.1667, 0.3776], ["Si", 0.8333, 0.5, 0.3776], ["Si", 0.0, 0.8333, 0.3776], ["Si", 0.0, 0.3333, 0.3776], ["C", 1.0, 0.5, 0.3657], ["C", 0.1667, 0.8333, 0.3657], ["C", 0.0, 0.0, 0.3657], ["C", 0.1667, 0.3333, 0.3657], ["C", 0.3333, 0.6667, 0.3657], ["C", 0.3333, 0.1667, 0.3657], ["C", 0.5, 0.5, 0.3657], ["C", 0.6667, 0.8333, 0.3657], ["C", 0.5, 1.0, 0.3657], ["C", 0.6667, 0.3333, 0.3657], ["C", 0.8333, 0.6667, 0.3657], ["C", 0.8333, 0.1667, 0.3657], ["Si", 1.0, 0.5, 0.3297], ["Si", 0.1667, 0.8333, 0.3297], ["Si", 0.0, 0.0, 0.3297], ["Si", 0.1667, 0.3333, 0.3297], ["Si", 0.3333, 0.6667, 0.3297], ["Si", 0.3333, 0.1667, 0.3297], ["Si", 0.5, 0.5, 0.3297], ["Si", 0.6667, 0.8333, 0.3297], ["Si", 0.5, 1.0, 0.3297], ["Si", 0.6667, 0.3333, 0.3297], ["Si", 0.8333, 0.6667, 0.3297], ["Si", 0.8333, 0.1667, 0.3297], ["C", 0.1667, 0.6667, 0.3177], ["C", 0.3333, 0.0, 0.3177], ["C", 0.1667, 0.1667, 0.3177], ["C", 0.3333, 0.5, 0.3177], ["C", 0.5, 0.8333, 0.3177], ["C", 0.5, 0.3333, 0.3177], ["C", 0.6667, 0.6667, 0.3177], ["C", 0.8333, 0.0, 0.3177], ["C", 0.6667, 0.1667, 0.3177], ["C", 0.8333, 0.5, 0.3177], ["C", 0.0, 0.8333, 0.3177], ["C", 0.0, 0.3333, 0.3177], ["H", 0.1667, 0.6667, 0.2974], ["H", 0.3333, 0.0, 0.2974], ["H", 0.1667, 0.1667, 0.2974], ["H", 0.3333, 0.5, 0.2974], ["H", 0.5, 0.8333, 0.2974], ["H", 0.5, 0.3333, 0.2974], ["H", 0.6667, 0.6667, 0.2974], ["H", 0.8333, 0.0, 0.2974], ["H", 0.6667, 0.1667, 0.2974], ["H", 0.8333, 0.5, 0.2974], ["H", 0.0, 0.8333, 0.2974], ["H", 0.0, 0.3333, 0.2974], ["Si", 0.0006, 0.5047, 0.9998], ["Si", 0.1868, 0.8358, 0.0026], ["Si", 0.0341, 0.0096, 0.0005], ["Si", 0.1671, 0.3431, 0.9988], ["Si", 0.3325, 0.6877, 0.0034], ["Si", 0.3088, 0.1522, 0.0002], ["Si", 0.5011, 0.4961, 0.9951], ["Si", 0.6624, 0.8318, 0.9988], ["Si", 0.4783, 0.9786, 0.0037], ["Si", 0.6575, 0.3226, 0.9974], ["Si", 0.838, 0.6745, 0.9987], ["Si", 0.84, 0.164, 0.9949], ["C", 0.1607, 0.6625, 0.015], ["C", 0.3326, 0.0061, 0.015], ["C", 0.1688, 0.1824, 0.0144], ["C", 0.3374, 0.511, 0.0092], ["C", 0.5065, 0.8338, 0.0152], ["C", 0.492, 0.3258, 0.0094], ["C", 0.6666, 0.666, 0.0101], ["C", 0.8429, 0.9978, 0.0085], ["C", 0.6619, 0.1556, 0.0089], ["C", 0.8275, 0.4979, 0.0098], ["C", 0.0093, 0.8321, 0.0118], ["C", 0.9968, 0.3346, 0.0105], ["Si", 0.1648, 0.6651, 0.0495], ["Si", 0.3335, 0.002, 0.0496], ["Si", 0.1668, 0.1701, 0.0489], ["Si", 0.3346, 0.5027, 0.0468], ["Si", 0.502, 0.8331, 0.0496], ["Si", 0.4978, 0.3317, 0.0465], ["Si", 0.6662, 0.666, 0.0467], ["Si", 0.8363, 0.9998, 0.0463], ["Si", 0.6657, 0.164, 0.0467], ["Si", 0.8314, 0.4992, 0.0468], ["Si", 0.0013, 0.8324, 0.0479], ["Si", 0.9989, 0.3328, 0.0469], ["C", 0.1667, 0.5, 0.0598], ["C", 0.3333, 0.8333, 0.0598], ["C", 0.1667, 1.0, 0.0598], ["C", 0.3333, 0.3333, 0.0598], ["C", 0.5, 0.6667, 0.0598], ["C", 0.5, 0.1667, 0.0598], ["C", 0.6667, 0.5, 0.0598], ["C", 0.8333, 0.8333, 0.0598], ["C", 0.6667, 1.0, 0.0598], ["C", 0.8333, 0.3333, 0.0598], ["C", 0.0, 0.6667, 0.0598], ["C", 0.0, 0.1667, 0.0598], ["Si", 0.1667, 0.5, 0.0958], ["Si", 0.3333, 0.8333, 0.0958], ["Si", 0.1667, 1.0, 0.0958], ["Si", 0.3333, 0.3333, 0.0958], ["Si", 0.5, 0.6667, 0.0958], ["Si", 0.5, 0.1667, 0.0958], ["Si", 0.6667, 0.5, 0.0958], ["Si", 0.8333, 0.8333, 0.0958], ["Si", 0.6667, 1.0, 0.0958], ["Si", 0.8333, 0.3333, 0.0958], ["Si", 0.0, 0.6667, 0.0958], ["Si", 0.0, 0.1667, 0.0958], ["C", 0.1667, 0.6667, 0.1078], ["C", 0.3333, 0.0, 0.1078], ["C", 0.1667, 0.1667, 0.1078], ["C", 0.3333, 0.5, 0.1078], ["C", 0.5, 0.8333, 0.1078], ["C", 0.5, 0.3333, 0.1078], ["C", 0.6667, 0.6667, 0.1078], ["C", 0.8333, 0.0, 0.1078], ["C", 0.6667, 0.1667, 0.1078], ["C", 0.8333, 0.5, 0.1078], ["C", 0.0, 0.8333, 0.1078], ["C", 0.0, 0.3333, 0.1078], ["Si", 0.1667, 0.6667, 0.1437], ["Si", 0.3333, 0.0, 0.1437], ["Si", 0.1667, 0.1667, 0.1437], ["Si", 0.3333, 0.5, 0.1437], ["Si", 0.5, 0.8333, 0.1437], ["Si", 0.5, 0.3333, 0.1437], ["Si", 0.6667, 0.6667, 0.1437], ["Si", 0.8333, 0.0, 0.1437], ["Si", 0.6667, 0.1667, 0.1437], ["Si", 0.8333, 0.5, 0.1437], ["Si", 0.0, 0.8333, 0.1437], ["Si", 0.0, 0.3333, 0.1437], ["C", 1.0, 0.5, 0.1556], ["C", 0.1667, 0.8333, 0.1556], ["C", 0.0, 0.0, 0.1556], ["C", 0.1667, 0.3333, 0.1556], ["C", 0.3333, 0.6667, 0.1556], ["C", 0.3333, 0.1667, 0.1556], ["C", 0.5, 0.5, 0.1556], ["C", 0.6667, 0.8333, 0.1556], ["C", 0.5, 1.0, 0.1556], ["C", 0.6667, 0.3333, 0.1556], ["C", 0.8333, 0.6667, 0.1556], ["C", 0.8333, 0.1667, 0.1556], ["Si", 1.0, 0.5, 0.1916], ["Si", 0.1667, 0.8333, 0.1916], ["Si", 0.0, 0.0, 0.1916], ["Si", 0.1667, 0.3333, 0.1916], ["Si", 0.3333, 0.6667, 0.1916], ["Si", 0.3333, 0.1667, 0.1916], ["Si", 0.5, 0.5, 0.1916], ["Si", 0.6667, 0.8333, 0.1916], ["Si", 0.5, 1.0, 0.1916], ["Si", 0.6667, 0.3333, 0.1916], ["Si", 0.8333, 0.6667, 0.1916], ["Si", 0.8333, 0.1667, 0.1916], ["C", 0.1667, 0.6667, 0.2036], ["C", 0.3333, 0.0, 0.2036], ["C", 0.1667, 0.1667, 0.2036], ["C", 0.3333, 0.5, 0.2036], ["C", 0.5, 0.8333, 0.2036], ["C", 0.5, 0.3333, 0.2036], ["C", 0.6667, 0.6667, 0.2036], ["C", 0.8333, 0.0, 0.2036], ["C", 0.6667, 0.1667, 0.2036], ["C", 0.8333, 0.5, 0.2036], ["C", 0.0, 0.8333, 0.2036], ["C", 0.0, 0.3333, 0.2036], ["H", 0.1667, 0.6667, 0.2239], ["H", 0.3333, 0.0, 0.2239], ["H", 0.1667, 0.1667, 0.2239], ["H", 0.3333, 0.5, 0.2239], ["H", 0.5, 0.8333, 0.2239], ["H", 0.5, 0.3333, 0.2239], ["H", 0.6667, 0.6667, 0.2239], ["H", 0.8333, 0.0, 0.2239], ["H", 0.6667, 0.1667, 0.2239], ["H", 0.8333, 0.5, 0.2239], ["H", 0.0, 0.8333, 0.2239], ["H", 0.0, 0.3333, 0.2239], ["Sr", 0.8248, 0.1312, 0.7388], ["Sr", 0.4013, 0.8828, 0.8287], ["O", 0.666, 0.3517, 0.5523], ["O", 0.2601, 0.0996, 0.6159], ["Sr", 0.0497, 0.4521, 0.769], ["O", 0.5285, 0.5324, 0.5528], ["O", 0.1726, 0.819, 0.8076], ["O", 0.1429, 0.3598, 0.678], ["Sr", 0.0115, 0.3787, 0.9385], ["Sr", 0.3389, 0.8982, 0.6379], ["Sr", 0.2562, 0.3826, 0.7202], ["O", 0.9157, 0.4097, 0.8124], ["Sr", 0.9226, 0.6434, 0.8018], ["Al", 0.2973, 0.1387, 0.7491], ["Sr", 0.4889, 0.2684, 0.6353], ["N", 0.8427, 0.1569, 0.9625], ["N", 0.4133, 0.4644, 0.6268], ["O", 0.9114, 0.9574, 0.9065], ["Sr", 0.1338, 0.2265, 0.638], ["O", 0.796, 0.8954, 0.7326], ["O", 0.4691, 0.1473, 0.679], ["O", 0.6276, 0.8346, 0.9681], ["N", 0.3766, 0.1105, 0.7794], ["N", 0.3277, 0.0857, 0.8353], ["Sr", 0.1845, 0.0131, 0.6849], ["Sr", 0.4283, 0.9166, 0.7028], ["O", 0.2603, 0.4718, 0.9153], ["O", 0.9715, 0.973, 0.6543], ["Sr", 0.0472, 0.2923, 0.8339], ["N", 0.3337, 0.833, 0.9792], ["Sr", 0.2899, 0.2677, 0.9405], ["O", 0.5393, 0.9843, 0.7484], ["Sr", 0.0713, 0.9992, 0.8724], ["Sr", 0.7889, 0.5811, 0.5725], ["Sr", 0.5803, 0.7717, 0.7569], ["O", 0.9761, 0.1637, 0.6011], ["N", 0.9832, 0.9832, 0.5571], ["N", 0.4992, 0.4844, 0.9629], ["O", 0.0302, 0.5436, 0.9696], ["Sr", 0.4117, 0.5255, 0.8146], ["O", 0.1859, 0.7997, 0.6769], ["Sr", 0.0606, 0.6248, 0.7117], ["Al", 0.0861, 0.1785, 0.7824], ["Al", 0.4769, 0.1888, 0.8124], ["N", 0.3173, 0.6499, 0.7214], ["N", 0.4415, 0.6807, 0.7148], ["O", 0.4319, 0.3037, 0.7349], ["Sr", 0.7229, 0.9493, 0.6278], ["O", 0.0237, 0.659, 0.7583], ["O", 0.8478, 0.1651, 0.5527], ["Sr", 0.1403, 0.5431, 0.5836], ["Sr", 0.7144, 0.5048, 0.9412], ["O", 0.4254, 0.7378, 0.7951], ["N", 0.7103, 0.4777, 0.6161], ["Sr", 0.3976, 0.6256, 0.9496], ["O", 0.1409, 0.1672, 0.7507], ["O", 0.1971, 0.3585, 0.793], ["Sr", 0.7684, 0.8899, 0.6876], ["Sr", 0.0879, 0.7572, 0.9467], ["Sr", 0.371, 0.5934, 0.6624], ["Al", 0.6098, 0.5792, 0.6185], ["Sr", 0.6865, 0.1965, 0.581], ["O", 0.0189, 0.3278, 0.8816], ["O", 0.2369, 0.227, 0.8914], ["O", 0.3357, 0.164, 0.5527], ["O", 0.2919, 0.4393, 0.8558], ["N", 0.7076, 0.7559, 0.6038], ["Sr", 0.8141, 0.0778, 0.8865], ["Sr", 0.3571, 0.3393, 0.5807], ["O", 0.1465, 0.3153, 0.5548], ["N", 0.6046, 0.1128, 0.8068], ["O", 0.907, 0.1757, 0.7859], ["N", 0.5105, 0.9836, 0.5565], ["O", 0.6466, 0.3006, 0.9664], ["Sr", 0.9985, 0.9143, 0.6069], ["Sr", 0.2891, 0.9551, 0.5757], ["O", 0.9796, 0.5175, 0.5527], ["N", 0.1701, 0.0444, 0.9744], ["O", 0.7291, 0.6951, 0.784], ["Al", 0.2076, 0.3776, 0.8867], ["N", 0.726, 0.2921, 0.7637], ["Sr", 0.5996, 0.4344, 0.7714], ["O", 0.3229, 0.6534, 0.5536], ["Al", 0.9733, 0.329, 0.6918], ["O", 0.8616, 0.7079, 0.9676], ["N", 0.5442, 0.8623, 0.6649], ["O", 0.5404, 0.3767, 0.816], ["Al", 0.2056, 0.0013, 0.8078], ["O", 0.838, 0.1412, 0.6924], ["Sr", 0.6018, 0.0697, 0.9521], ["Sr", 0.2809, 0.8266, 0.7664], ["Sr", 0.4328, 0.304, 0.8621], ["Sr", 0.6357, 0.3238, 0.711], ["Al", 0.5573, 0.1157, 0.771], ["Sr", 0.572, 0.7828, 0.5679], ["N", 0.8793, 0.428, 0.6811], ["O", 0.9474, 0.5709, 0.9163], ["O", 0.0248, 0.3744, 0.7251], ["Al", 0.7855, 0.2536, 0.7957], ["Sr", 0.7973, 0.933, 0.8101], ["Sr", 0.9352, 0.6032, 0.6449], ["Sr", 0.929, 0.4897, 0.8773], ["Al", 0.988, 0.1488, 0.5679], ["O", 0.2259, 0.9766, 0.7305], ["Sr", 0.9707, 0.8678, 0.7541], ["Sr", 0.6912, 0.1708, 0.6611], ["N", 0.0479, 0.009, 0.7974], ["Sr", 0.8755, 0.9458, 0.9504], ["O", 0.173, 0.3506, 0.9678], ["O", 0.576, 0.0812, 0.6207], ["O", 0.8983, 0.0422, 0.849], ["O", 0.129, 0.7338, 0.6095]]}, "definitions": "The barrier for holes is the channel's valence edge less the insulator's, and that for electrons is the insulator's conduction edge less the channel's. By our own rule, the glass's valence edge passes over one filled level for every 20 anions, which in oxides usually puts it 0.2 to 0.7 eV under the highest, and with nitrogen can put it further. Its conduction edge passes over up to as many empty levels that are spread over fewer than ten atoms.", "notes_on_the_results": {"why_null": "Most of this design's stacks have no gap, so charge can cross their interfaces and pin the line-up. The mean barriers are left null, as are those of each stack with no gap."}, "run_times": ["r²SCAN and HSE06 on the channel's crystal (8 atoms): 8 s on 16 vCPUs (Intel Xeon).", "melt, quench and vibrations of the glass with PET-MAD, 6 runs (108 atoms): 1,659 to 2,059 s each on 4 vCPUs (AMD EPYC).", "r²SCAN relaxation of the glass in the DFT code, 5 runs (108 atoms): 147 to 1,600 s each on 16 vCPUs (AMD EPYC, Intel Xeon).", "levels of the glass in the DFT code, once with HSE06 and twice with dielectric-dependent PBE0, 5 runs (108 atoms): 513 to 756 s each on 16 vCPUs (Intel Xeon).", "r²SCAN relaxation of the glass in the DFT code, with no result: 1,129 s on 16 vCPUs (Intel Xeon).", "melt and quench of the insulator on the channel with PET-MAD, 10 runs (280 atoms): 734 to 1,917 s each on 16 vCPUs (AMD EPYC, Intel Xeon).", "r²SCAN relaxation of the stack in the DFT code, 10 runs (376 atoms): 388 to 1,860 s each on 16 vCPUs (Intel Xeon)."]}